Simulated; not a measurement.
{"formula": "MgRh4Ir3", "space_group": "C2/m", "property": "relaxed structure and formation energy", "method": {"name": "r²SCAN", "program": "dft", "known_error": "On alloys and other crystals with few anions or none in our tests, it missed measured formation enthalpies by 0.05 eV per atom and volumes by 1.5% on average. Its competing phases and elements may have used any of our builds. Put on one zero, their energies agreed within 0.13 meV per atom in nine of ten, but about one magnetic run in fifty ended in another state."}, "notes": ["A learned potential took the relaxation's first steps, and DFT finished it. No distortion of lower symmetry was looked for, except any that an order of spins or orbitals brings, so the crystal may be unstable against one.", "The values with spin–orbit coupling rest on a further run, with no atom moved. All the others leave it out.", "The hull is built from a list of measured and predicted phases of these elements, in the same method. Most of those were relaxed by a learned potential and then loosely by DFT, which in a few left the potential's cell as it was.", "In our tests the cohesive energies of 22 transition metals missed by 0.4 eV per atom on average, and a compound carries its elements' errors in proportion.", "The states at the Fermi level are averaged over about 0.1 eV.", "A label such as Rh1 counts that element's sites, in the structure's order.", "The formation energy is relative to hcp Mg, fcc Rh and fcc Ir.", "Our list of phases has no other structure of this formula, so none was compared."], "structure": {"cell": {"a": 9.376, "b": 5.418, "c": 4.699, "beta": 109.51}, "sites": [["Mg", "2a", 0, 0, 0], ["Rh", "4e", 0.25, 0.25, 0], ["Rh", "4i", 0.2525, 0, 0.5117], ["Ir", "2b", 0, 0.5, 0], ["Ir", "4h", 0, 0.2544, 0.5]], "relaxed_in": "r²SCAN", "before_relaxation": {"source": "a calculated one from the Alexandria database", "space_group": "C2/m", "cell": {"a": 9.456, "b": 5.472, "c": 4.744, "beta": 109.51}, "sites": [["Mg", "2a", 0, 0, 0], ["Rh", "4e", 0.25, 0.25, 0], ["Rh", "4i", 0.252, 0, 0.511], ["Ir", "2b", 0, 0.5, 0], ["Ir", "4h", 0, 0.2544, 0.5]]}}, "values": {"formation_energy_eV_per_atom": -0.138, "energy_above_hull_meV_per_atom": 31, "cohesive_energy_eV_per_atom": 5.74, "band_gap_eV": 0.0, "states_at_fermi_level_per_eV_per_atom": 0.82, "unenhanced_sommerfeld_coefficient_mJ_per_K2_per_mol_of_atoms": 1.94, "density_g_per_cm3": 14.95, "volume_Å3_per_atom": 14.06, "magnetic_order": "none", "formation_energy_with_spin_orbit_eV_per_atom": -0.144, "band_gap_with_spin_orbit_eV": 0.0, "states_at_fermi_level_with_spin_orbit_per_eV_per_atom": 0.83, "dimensions_of_bonding": 3, "is_polar": false, "nearest_neighbours_Å": {"Ir–Ir": 2.66, "Rh–Ir": 2.66, "Rh–Rh": 2.67, "Mg–Rh": 2.71}, "neighbours": {"Mg": "6 Rh (4 at 2.71 and 2 at 2.75 Å) and 6 Ir (2 at 2.71 and 4 at 2.72 Å) [cuboctahedron]", "Rh1": "6 Rh (2 at 2.67, 2 at 2.71 and 2 at 2.75 Å), 2 Mg at 2.71 Å and 4 Ir at 2.71 Å [cuboctahedron]", "Rh2": "5 Ir (1 at 2.66, 2 at 2.69 and 2 at 2.72 Å), 6 Rh (2 at 2.67, 2 at 2.71 and 2 at 2.75 Å) and 1 Mg at 2.75 Å [cuboctahedron]", "Ir1": "6 Rh (2 at 2.66 and 4 at 2.71 Å), 4 Ir at 2.70 Å and 2 Mg at 2.71 Å [cuboctahedron]", "Ir2": "4 Ir (1 at 2.66, 2 at 2.70 and 1 at 2.76 Å), 6 Rh (2 at 2.69, 2 at 2.71 and 2 at 2.72 Å) and 2 Mg at 2.72 Å [cuboctahedron]"}, "lowest_mixture_of_other_formulas": [{"formula": "MgRh6Ir", "space_group": "Fm-3m", "share_of_atoms": 0.667, "formation_energy_eV_per_atom": -0.177, "structure_is_by_analogy": true}, {"formula": "MgIr7", "space_group": "Fm-3m", "share_of_atoms": 0.333, "formation_energy_eV_per_atom": -0.155, "structure_is_from": "Alexandria"}], "energy_above_that_mixture_meV_per_atom": 31}, "notes_on_the_results": {"notes": ["No lower state came from starting with parallel or opposed spins."]}, "run_times": {"relaxation_and_ground_state": ["The learned potential PET-MAD, first guess at the structure, which DFT may not use (8 atoms): 11 s on 4 vCPUs (AMD EPYC).", "r²SCAN single point, 15 runs (8 atoms): from 9 s (288 k-points, light settings) to 23 s (288 k-points, spin-polarised, light settings) on 4 vCPUs (AMD EPYC), summing to 4.4 min.", "r²SCAN single point, 6 runs: from 10 s (8 atoms, 825 k-points) to 21 s (16 atoms, 192 k-points, spin-polarised, light settings) on 16 vCPUs (AMD EPYC), summing to 92 s.", "r²SCAN relaxation (8 atoms, 324 k-points, 5 steps): 8 s on 16 vCPUs (AMD EPYC).", "r²SCAN single point with band energies (8 atoms, 432 k-points, bands at 476 k-points): 12 s on 16 vCPUs (AMD EPYC).", "r²SCAN single point with density of states (8 atoms, 162 k-points, 1,296-point k-mesh for the density of states): 8 s on 16 vCPUs (AMD EPYC).", "r²SCAN+SOC single point with density of states (8 atoms, 162 k-points, 1,296-point k-mesh for the density of states): 33 s on 16 vCPUs (AMD EPYC).", "Together these used 59 vCPU-minutes."]}}